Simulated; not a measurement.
{"material": "amorphous SiO₂/largely crystalline HfO₂ with an oxide layer of 50% Ag and 50% Dy", "family": "dipole layers between amorphous silica and largely crystalline hafnia", "design": {"dopant": "Ag", "codopant": "Dy", "share": 50}, "added_cations_1e14_per_cm2": {"Ag": 3.63, "Dy": 3.63}, "method": "Learned potentials made this structure. NEP89 quenched the two films, and PET-MAD relaxed them, and then, with every mass set to 25 u, melted the middle of the stack at 5000 K, held it at 3200 K for 4.5 ps, cooled it to 1400 K in 9 ps and then to 100 K, and relaxed it. r²SCAN in our DFT code at 500 eV (PAW, Γ point, dipole correction) then relaxed it for up to 12 steps, towards 0.12 eV/Å. Atoms tagged 0 stayed where the potentials put them, and those tagged 2 moved as one body. The undoped stacks' and crystalline oxides' values were calculated beforehand in our DFT code, with the same PAW files. A threshold shift is the vacuum step of a blank, which is the same stack with a layer of HfO₂, less this stack's. The learned potential is poor for open 4f shells, so it melted Y in place of Dy, and only the DFT relaxation tells the two apart. There Dy is trivalent, with its 4f electrons held in the core, so their levels are left out of the gap.", "check_against_measurements": "This method missed its check: for six elements, differences between mean shifts were 0.32 V off, where 0.25 was allowed and predicting no change gives 0.44. That supports a large change's direction, and not its size. The other quantities are unchecked. No measured shift was compared for Ag. Measured with Dy alone, in other stacks: about −0.25 V from a 1 nm cap, of which an unknown share reached the interface (Van Elshocht et al., Journal of Vacuum Science and Technology B 27, 209, 2009).", "limits": "There is no silicon channel, gate metal or fixed charge, and the layer was put at the interface by hand. The potentials have no explicit long-range electrostatics. PET-MAD's energies favour large dipoles more than r²SCAN's do, so it probably exaggerates differences between layers. The slab's free faces can set its gap. The melt's height is fixed by an assumed volume for each oxide, which the added thickness mostly repeats.", "note": "This is one small glass. Its step scatters from glass to glass by 0.6 to 1.2 V, depending on the layer, so only the mean of many is a prediction. A state's shares are as our DFT code divides it among the atoms, and another division would give other shares.", "caution": "Some of these results are doubtful; see the notes after them.", "zero_of_the_shifts": "The blank only adds HfO₂ to HfO₂, which should shift nothing, yet its vacuum step lies 0.26 ± 0.05 V from that of the stack with no layer, for an unknown cause. So the zero of these shifts is unsure by about that much, and those from the blank were mostly more negative than the measured ones.", "threshold_shift_of_all_cells_V": {"mean": -0.834, "standard_error": 0.084, "cells": 120, "mean_from_the_stack_with_no_layer": -0.566}, "r2SCAN": {"vacuum_step_hafnia_less_silica_eV": -1.143, "slab_gap_eV": 2.937, "highest_filled_state_shares": {"Si": 0.0, "O": 0.51, "Hf": 0.02, "Ag": 0.46, "Dy": 0.01}, "lowest_empty_state_shares": {"Si": 0.01, "O": 0.41, "Hf": 0.07, "Ag": 0.47, "Dy": 0.04}, "threshold_shift_V": 0.181, "largest_force_left_eV_per_angstrom": 0.077, "dopants": {"Ag": {"effective_coordination_number": 3.11, "oxygen_bond_angstrom": 2.26, "share_of_its_oxygens_on_Si": 0.1, "share_of_its_oxygens_on_Hf": 0.8}, "Dy": {"effective_coordination_number": 4.77, "oxygen_bond_angstrom": 2.241, "share_of_its_oxygens_on_Si": 0.22, "share_of_its_oxygens_on_Hf": 0.78}}, "Si_O_Si_bridges": 45, "oxygens_on_one_Si": 6, "O_O_bonds": 0}, "structure_from_the_learned_potentials": {"cell_angstrom": [10.5, 10.5, 29.0], "elements": "Si O Si O O Si Si O Si O O O O Si O Si O O O O Si O Si O O Si Si Si O O O O Si O O Si O O O Si O O O Si O Si O O O O O O O Si Si O O O O O O O Si Si Si O Si O O Si O O Hf Hf Hf Hf Hf O O O Hf Hf O Hf Hf O O O O O O Hf O O O O O O Hf Hf O Hf O O O O O O Hf O O O Hf O Hf O Hf Hf O O O O O Hf O Hf O O O O O Hf Hf O Hf Hf O O O O O O O O Ag Dy Dy Dy O O O O Ag Dy Ag O O Ag O O", "tags": "1111001010010000000001011110000101010010101000101011001100011111111100112221222221112211211212121111121211121212221211212212121212211221211121221111111111111111", "positions_angstrom": [[7.04, 4.769, 9.11], [4.51, 3.959, 11.588], [2.836, 10.155, 13.147], [1.429, 9.362, 12.816], [0.617, 8.298, 5.801], [5.634, 7.336, 8.482], [4.222, 4.443, 13.082], [6.863, 6.361, 8.932], [10.466, 9.3, 12.139], [8.092, 10.269, 7.878], [0.619, 5.64, 5.937], [4.868, 8.101, 9.755], [3.835, 1.949, 5.311], [0.667, 4.243, 6.767], [4.625, 6.351, 7.656], [8.202, 0.136, 6.283], [4.425, 3.103, 7.553], [7.179, 9.641, 5.471], [0.771, 4.534, 8.366], [8.822, 2.155, 8.512], [4.677, 1.736, 8.391], [5.608, 4.215, 9.453], [8.435, 2.931, 7.145], [2.519, 9.39, 9.704], [4.282, 3.095, 14.032], [2.03, 6.276, 11.974], [4.17, 3.858, 10.026], [1.352, 7.004, 6.397], [7.817, 1.752, 6.16], [5.42, 7.312, 5.31], [9.778, 3.491, 6.445], [0.098, 8.963, 10.535], [3.579, 0.453, 5.954], [9.748, 2.841, 11.434], [2.006, 3.444, 6.334], [3.627, 8.684, 10.682], [9.753, 10.49, 5.803], [1.272, 7.04, 8.031], [3.118, 7.357, 11.483], [5.799, 8.831, 5.876], [3.57, 9.515, 14.434], [2.869, 7.014, 5.849], [3.842, 9.815, 11.851], [7.788, 0.97, 8.926], [6.238, 1.427, 8.715], [0.658, 9.84, 6.299], [8.081, 4.476, 10.301], [2.009, 0.063, 5.744], [1.144, 5.974, 10.615], [0.725, 9.852, 7.908], [8.279, 0.728, 10.438], [9.425, 8.211, 12.773], [3.978, 0.544, 7.532], [3.627, 3.347, 6.157], [9.864, 6.692, 13.248], [0.51, 0.891, 10.042], [5.976, 8.555, 7.469], [4.214, 4.76, 5.558], [7.401, 4.099, 7.668], [0.958, 6.762, 13.049], [9.576, 6.548, 14.829], [3.904, 2.249, 9.744], [8.651, 4.045, 11.765], [1.624, 5.69, 9.097], [9.734, 1.278, 11.014], [5.284, 5.352, 13.876], [0.986, 9.897, 9.507], [2.747, 5.111, 12.861], [4.566, 9.791, 5.393], [4.319, 6.324, 6.053], [9.857, 0.317, 12.352], [3.075, 4.933, 9.428], [6.797, 4.385, 22.158], [9.384, 2.632, 23.257], [4.134, 9.634, 23.25], [7.641, 4.357, 18.179], [9.386, 9.632, 23.254], [8.237, 0.886, 23.682], [5.388, 6.133, 21.674], [2.666, 6.134, 21.87], [1.55, 4.385, 22.161], [10.2, 6.1, 19.479], [9.06, 4.362, 19.816], [10.294, 2.679, 19.489], [9.383, 6.131, 23.256], [5.428, 4.388, 23.633], [9.242, 0.921, 19.569], [1.184, 4.371, 19.965], [0.178, 7.887, 23.623], [9.261, 7.886, 19.593], [6.469, 2.638, 17.936], [1.55, 7.886, 22.153], [5.793, 10.045, 17.61], [8.236, 4.385, 23.685], [3.44, 7.508, 16.55], [0.177, 4.38, 23.631], [3.65, 2.948, 18.817], [1.234, 2.599, 17.971], [4.204, 9.378, 16.26], [2.543, 7.592, 18.392], [3.309, 1.154, 16.404], [6.799, 7.88, 22.155], [9.134, 2.926, 17.715], [2.663, 2.637, 21.873], [6.654, 0.831, 20.019], [9.669, 9.809, 17.564], [1.128, 6.066, 17.895], [0.139, 2.627, 21.675], [5.388, 2.428, 19.59], [7.918, 6.131, 21.863], [1.266, 7.976, 19.921], [5.385, 2.643, 21.674], [6.801, 0.885, 22.155], [2.663, 9.636, 21.862], [10.232, 9.632, 19.526], [5.426, 0.886, 23.622], [2.628, 1.08, 18.396], [5.487, 9.656, 19.551], [8.237, 7.878, 23.682], [6.183, 5.89, 17.813], [7.913, 2.637, 21.868], [2.987, 7.889, 23.68], [2.625, 9.585, 17.8], [4.134, 2.636, 23.26], [0.738, 3.201, 15.089], [1.548, 0.885, 22.156], [6.594, 7.912, 20.032], [2.987, 0.883, 23.681], [9.051, 5.812, 17.754], [0.136, 9.636, 21.669], [5.428, 7.885, 23.626], [2.62, 2.504, 15.09], [2.375, 4.344, 18.099], [2.986, 4.388, 23.69], [4.136, 6.136, 23.259], [5.357, 6.32, 19.59], [5.386, 9.631, 21.667], [1.273, 0.771, 19.91], [4.138, 0.685, 19.659], [6.295, 4.386, 19.958], [0.143, 6.13, 21.676], [4.188, 8.082, 19.439], [0.177, 0.88, 23.629], [7.91, 9.632, 21.873], [9.716, 8.318, 16.083], [9.793, 4.66, 15.979], [6.621, 3.043, 14.607], [7.976, 0.96, 17.614], [2.446, 1.169, 13.543], [5.788, 8.152, 15.696], [7.623, 3.419, 12.816], [9.29, 5.406, 12.437], [7.598, 7.95, 17.731], [5.018, 6.135, 15.893], [7.171, 9.656, 15.113], [7.68, 1.232, 15.367], [3.161, 4.271, 16.264], [9.699, 1.742, 14.54], [3.566, 5.775, 18.888], [7.602, 4.342, 15.981]]}, "structure_after_r2SCAN": {"cell_angstrom": [10.5, 10.5, 29.0], "elements": "Si O Si O O Si Si O Si O O O O Si O Si O O O O Si O Si O O Si Si Si O O O O Si O O Si O O O Si O O O Si O Si O O O O O O O Si Si O O O O O O O Si Si Si O Si O O Si O O Hf Hf Hf Hf Hf O O O Hf Hf O Hf Hf O O O O O O Hf O O O O O O Hf Hf O Hf O O O O O O Hf O O O Hf O Hf O Hf Hf O O O O O Hf O Hf O O O O O Hf Hf O Hf Hf O O O O O O O O Ag Dy Dy Dy O O O O Ag Dy Ag O O Ag O O", "tags": "1111001010010000000001011110000101010010101000101011001100011111111100112221222221112211211212121111121211121212221211212212121212211221211121221111111111111111", "positions_angstrom": [[7.011, 4.761, 9.104], [4.476, 3.874, 11.558], [2.659, 10.08, 12.945], [1.33, 9.192, 12.573], [0.617, 8.298, 5.801], [5.634, 7.336, 8.482], [3.992, 4.267, 13.016], [6.863, 6.361, 8.932], [10.316, 9.16, 12.02], [8.092, 10.269, 7.878], [0.619, 5.64, 5.937], [4.834, 8.049, 9.751], [3.835, 1.949, 5.311], [0.667, 4.243, 6.767], [4.625, 6.351, 7.656], [8.202, 0.136, 6.283], [4.425, 3.103, 7.553], [7.179, 9.641, 5.471], [0.771, 4.534, 8.366], [8.822, 2.155, 8.512], [4.677, 1.736, 8.391], [5.562, 4.247, 9.435], [8.435, 2.931, 7.145], [2.396, 9.176, 9.704], [3.976, 2.903, 13.93], [1.934, 6.22, 11.957], [4.129, 3.849, 9.996], [1.352, 7.004, 6.397], [7.817, 1.752, 6.16], [5.42, 7.312, 5.31], [9.778, 3.491, 6.445], [-0.113, 8.877, 10.404], [3.579, 0.453, 5.954], [9.718, 2.74, 11.435], [2.006, 3.444, 6.334], [3.564, 8.562, 10.663], [9.753, 10.49, 5.803], [1.272, 7.04, 8.031], [3.116, 7.243, 11.535], [5.799, 8.831, 5.876], [3.364, 9.469, 14.254], [2.869, 7.014, 5.849], [3.769, 9.772, 11.742], [7.788, 0.97, 8.926], [6.238, 1.427, 8.715], [0.658, 9.84, 6.299], [8.034, 4.391, 10.283], [2.009, 0.063, 5.744], [1.06, 6.035, 10.579], [0.725, 9.852, 7.908], [8.249, 0.693, 10.431], [9.322, 8.045, 12.666], [3.978, 0.544, 7.532], [3.627, 3.347, 6.157], [9.787, 6.56, 13.192], [0.507, 0.787, 10.103], [5.976, 8.555, 7.469], [4.214, 4.76, 5.558], [7.401, 4.099, 7.668], [0.892, 6.672, 13.088], [9.36, 6.383, 14.734], [3.875, 2.236, 9.72], [8.603, 3.921, 11.733], [1.593, 5.709, 9.091], [9.71, 1.177, 11.046], [5.012, 5.165, 13.852], [0.907, 9.796, 9.502], [2.527, 4.908, 12.716], [4.566, 9.791, 5.393], [4.319, 6.324, 6.053], [9.743, 0.164, 12.34], [3.032, 4.945, 9.451], [6.146, 4.086, 21.929], [8.734, 2.333, 23.028], [3.483, 9.336, 23.02], [7.078, 4.05, 17.975], [8.736, 9.333, 23.025], [7.587, 0.587, 23.453], [4.737, 5.834, 21.444], [2.016, 5.835, 21.64], [0.9, 4.086, 21.931], [9.61, 5.825, 19.253], [8.463, 4.078, 19.614], [9.678, 2.373, 19.281], [8.733, 5.832, 23.027], [4.778, 4.089, 23.404], [8.604, 0.616, 19.401], [0.585, 4.1, 19.739], [-0.473, 7.588, 23.394], [8.652, 7.616, 19.323], [5.861, 2.361, 17.712], [0.9, 7.586, 21.924], [5.203, 9.84, 17.416], [7.586, 4.086, 23.455], [2.791, 7.265, 16.253], [-0.474, 4.082, 23.401], [3.025, 2.669, 18.613], [0.61, 2.33, 17.761], [3.678, 9.104, 16.111], [1.914, 7.312, 18.106], [2.696, 0.954, 16.209], [6.149, 7.581, 21.925], [8.53, 2.582, 17.554], [2.013, 2.338, 21.644], [6.024, 0.544, 19.791], [9.169, 9.644, 17.346], [0.517, 5.748, 17.62], [-0.511, 2.328, 21.445], [4.771, 2.146, 19.356], [7.268, 5.832, 21.634], [0.656, 7.64, 19.676], [4.734, 2.344, 21.444], [6.15, 0.586, 21.926], [2.013, 9.337, 21.632], [9.622, 9.364, 19.311], [4.776, 0.588, 23.392], [2.001, 0.807, 18.171], [4.856, 9.372, 19.337], [7.587, 7.579, 23.453], [5.627, 5.579, 17.629], [7.262, 2.338, 21.639], [2.336, 7.59, 23.451], [2.027, 9.321, 17.566], [3.484, 2.338, 23.03], [0.294, 2.965, 14.912], [0.897, 0.586, 21.926], [5.96, 7.618, 19.806], [2.336, 0.584, 23.451], [8.47, 5.522, 17.557], [-0.515, 9.337, 21.44], [4.777, 7.586, 23.396], [2.193, 2.322, 14.872], [1.768, 4.052, 17.881], [2.336, 4.089, 23.461], [3.485, 5.836, 23.03], [4.747, 6.026, 19.367], [4.736, 9.332, 21.437], [0.645, 0.491, 19.692], [3.51, 0.397, 19.424], [5.678, 4.084, 19.748], [-0.508, 5.831, 21.447], [3.587, 7.799, 19.116], [-0.473, 0.581, 23.399], [7.259, 9.333, 21.643], [9.324, 8.131, 15.948], [9.312, 4.447, 15.797], [6.298, 2.772, 14.368], [7.35, 0.661, 17.449], [2.165, 1.071, 13.26], [5.244, 7.832, 15.67], [7.547, 3.317, 12.768], [9.29, 5.256, 12.38], [7.05, 7.655, 17.424], [4.384, 5.816, 15.809], [6.625, 9.326, 14.984], [7.195, 0.908, 15.179], [2.658, 4.052, 16.071], [9.257, 1.466, 14.658], [2.974, 5.516, 18.586], [7.167, 4.036, 15.806]]}, "notes_on_the_results": {"known_limit": "Where our DFT code holds a lanthanide's 4f shell in the core, it uses pslibrary's PAW files with an added f projector. That projector was set by agreement with VASP, so a repeat in VASP isn't wholly independent. "}, "run_times": ["melt and quench of 2 cells with the learned potential PET-MAD, 64 runs (160 atoms): 2,062 to 4,887 s each on 4 vCPUs (AMD EPYC, Intel Xeon).", "r²SCAN relaxation in our DFT code, 120 runs (160 atoms): 135 to 909 s each on 16 vCPUs (AMD EPYC, Intel Xeon).", "HSE06 single point in our DFT code, 3 runs (160 atoms): 547 to 818 s each on 16 vCPUs (AMD EPYC)."]}